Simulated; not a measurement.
{"formula": "Pd5InSe", "space_group": "P4/mmm", "property": "optical response and colour of a metal", "method": {"name": "r²SCAN", "program": "dft", "known_error": "In our tests on 21 metals, its reflectance near 633 nm missed the measured one by 4 percentage points in the median, but by 19 to 28 in copper, TiN and AuAl₂, and in an earlier test by 38 in VN."}, "notes": ["The spectrum is that of independent particles, without local fields or spin–orbit coupling. The free electrons' damping isn't calculated, but taken as 0.1 eV. The transitions between bands are smeared by 0.1 eV, and their lifetimes, which would smooth peaks and dips, are left out.", "A reflectance is a flat surface's at normal incidence, and the colour is that of its mirror reflection in daylight. They and ε are means over polarisations. The film is free-standing and has that mean ε, and the sunlight is AM1.5G. The sphere is far smaller than the wavelength, and a value for a range is a mean over photon energy.", "The lowest plasmon is taken as the first energy at which ε₁ rises through zero with an ε₂ under 2, or under 5 if that zero is sharp."], "structure": {"cell": {"a": 4.048, "c": 7.065}, "sites": [["Pd", "1a", 0, 0, 0], ["Pd", "4i", 0, 0.5, 0.2788], ["In", "1c", 0.5, 0.5, 0], ["Se", "1b", 0, 0, 0.5]], "relaxed_in": "r²SCAN", "starting_structure": "a calculated one from the Materials Project"}, "values": {"unscreened_plasma_energy_of_free_electrons_eV": 3.37, "least_unscreened_plasma_energy_over_polarisations_eV": 3.26, "polarisation_of_plasmon_and_onset": "none, as they are those of the mean ε", "lowest_plasmon_eV": null, "interband_onset_eV": null, "reflectance_percent": {"450 nm": 56, "550 nm": 57, "633 nm": 63, "650 nm": 64}, "permittivity_at_633_nm": {"ε1": -8.5, "ε2": 21}, "interband_ε2": {"0.5 eV": 38, "0.75 eV": 34, "1 eV": 43, "1.25 eV": 43, "1.5 eV": 39, "2 eV": 20, "3 eV": 10, "5 eV": 5.4}, "plasmonic_quality_−ε1/ε2_at_633_nm": 0.4, "colour_CIELAB": {"L*": 81, "a*": 3, "b*": 2, "C*": 3}, "sunlight_absorbed_by_an_opaque_piece_percent": 39, "daylight_through_a_10_nm_film_percent": 24, "width_of_hyperbolic_range_eV": 0.0, "absorption_of_a_small_sphere_in_water_um2_per_um3": {"400 to 700 nm": 18, "700 to 1350 nm": 3.6}, "mean_interband_ε2_from_800_to_2500_nm": 39}, "ground_state": {"method": "r²SCAN", "program": "dft", "energy_above_hull_meV_per_atom": 1, "magnetic_order": "none"}, "notes_on_the_results": {"notes": ["The free electrons' plasma energy is 3.37 eV (3.3 across c and 3.6 along c). The mean ε₁ first rises through zero at 0.61 eV, but with an ε₂ of 35 that is too damped to count as a plasmon. The mean ε has no plasmon up to 24 eV.", "Up to 8 eV, the mean ε₂ of the transitions between bands has a local peak of 44 at 1.3 eV. It is already over 1 at 0.3 eV, the lowest energy that is looked at, so no onset is given.", "The absorption of a small sphere of it in water has no strong, clear peak between 0.5 and 5 eV, but rises to 67 μm² per μm³ by 5 eV. The sphere's plasmon needs ε₁ near −3.5 and a small ε₂.", "From 7.24 eV to 8 eV, the highest that is looked at, ε₁ is negative for one polarisation and positive for another, and that is the widest of several such stretches. But to count as hyperbolic it has to be larger in size than ε₂ in both, and no such range is 0.05 eV wide. Within that stretch it comes nearest at 7.64 eV, where ε is 0.32 + 3.9i across c and −0.32 + 4.3i along c."]}, "run_times": {"this_property": ["r²SCAN single point with independent-particle optics (7 atoms, 486 k-points, 60 empty bands): 26 min on 4 vCPUs (AMD EPYC)."]}}